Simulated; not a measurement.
{"material": "amorphous Si₁₇Se₈₃", "family": "selector and phase-change alloys", "design": {"base": "Se", "second": "Si", "second_percent": 17, "third": null, "third_percent": 0, "fourth": null, "fourth_percent": 0}, "nominal_atomic_percent": {"Se": 83.0, "Si": 17.0}, "method": "One cell of this glass, which learned potentials quenched from the melt and DFT then relaxed. One cell's values scatter about the glass's. The melts were cooled under a load, which was chosen to bring six trial glasses near their measured densities. So fast a quench leaves more disorder than a real glass has, and the composition may really crystallise or unmix. VASP then calculated the cells in r²SCAN+rVV10 at one k-point, without spin. A cell counts as relaxed if no force is over 0.15 eV/Å. A learned potential proposes how the ions follow a strain or a field, and directions in which it slides are pinned. That can leave one cell's modulus a fifth too high. The moduli are Voigt's averages, an upper bound. Neighbours are counted within 0.4 Å of the sum of their covalent radii but not across four-membered rings, and their means are over the atoms. The mean bond length averages each kind of bond's median. The formation energy is from the elements' crystals and molecules, whose runs had their own cutoff and k-meshes, with no correction. The electrons' responses are plain r²SCAN's. The spectrum is of independent electrons on a finer mesh, with the empty bands raised by HSE06's shift. Tauc's line is fitted where α is 100,000 to 400,000 per cm. The index is at 1550 nm, from that spectrum alone. The index leaves out the defects' absorption, below the Tauc gap or under 0.25 eV in r²SCAN. A nearly gapless cell's index can be a fifth from the others'.", "check_against_measurements": {"summary": "Against measurements on chalcogenide films and glasses, this method's mean error, and its root-mean-square error in a change, were: density 3% low and 4% (32 cases, and 1 with no value); Young's modulus 14% low and 20% (32 cases); index 7% high and 11% (18 cases); dielectric constant κ 4% high and 24% (8 cases, and 2 with no value); Tauc gap 22% low and 29% (27 cases). Over amorphous materials of all sorts, they were 1% high and 2% for 50 bond lengths, and 1% high and 13% for 53 coordination numbers. Between like materials the Tauc gap did no better than predicting no change. There were too few cases to judge dielectric constant κ. No formation energy or thermal conductivity was compared.", "properties": {"density": {"bar": "met", "least_change_taken_as_resolved": "10%"}, "Young's modulus": {"bar": "missed, with an error in a change of 20%, against a bar of 13% and 44% for predicting no change", "least_change_taken_as_resolved": "22%"}, "refractive index": {"bar": "missed, with an error in a change of 11%, against a bar of 3.5% and 22% for predicting no change", "least_change_taken_as_resolved": "13%"}, "mean bond length": {"bar": "missed, with an error in a change of 2.7% among films, against a bar of 2% and 22% for predicting no change", "least_change_taken_as_resolved": "4%"}, "mean coordination number": {"bar": "missed, with an error in a change of 13% (15% among films), against a bar of 10% and 69% for predicting no change", "least_change_taken_as_resolved": "17%"}}, "failed": {"Tauc gap, between like materials": "an error in a change of 29%, against a bar of 9% and 24% for predicting no change"}}, "atoms_in_the_cell": {"Se": 83, "Si": 17}, "density_g_per_cm3": 3.704, "youngs_modulus_gpa": 10.694, "mean_coordination": 2.34, "mean_bond_length_angstrom": 2.321, "formation_energy_ev_per_atom": -0.161, "static_dielectric_constant": 6.55, "refractive_index": 2.3, "tauc_gap_ev": 1.857, "bulk_modulus_gpa": 9.515, "shear_modulus_gpa": 4.073, "electronic_dielectric_constant": 5.391, "hse06_gap_between_levels_at_gamma_ev": 1.961, "failures": [], "structure_from_the_learned_potential": {"cubic_cell_side_angstrom": 14.559, "positions_angstrom": {"Se": [[12.371, 8.84, 6.149], [0.94, 10.674, 6.727], [14.123, 6.608, 10.09], [8.466, 11.791, 1.342], [9.884, 12.415, 10.234], [12.551, 3.536, 5.734], [8.851, 4.61, 5.265], [6.525, 12.844, 9.684], [10.991, 4.295, 2.672], [6.459, 6.023, 12.246], [12.249, 8.583, 12.513], [3.563, 9.433, 0.128], [5.332, 4.798, 6.117], [2.292, 9.252, 9.818], [5.73, 1.944, 11.22], [2.092, 2.309, 7.689], [0.917, 1.609, 14.069], [14.514, 8.913, 9.802], [6.171, 11.567, 0.676], [13.481, 6.609, 3.59], [11.706, 11.128, 9.317], [8.857, 2.105, 9.084], [10.284, 1.556, 10.979], [7.305, 2.082, 4.454], [9.069, 2.996, 12.36], [2.763, 13.583, 6.181], [3.124, 5.393, 8.961], [3.615, 10.446, 3.868], [13.958, 2.648, 10.353], [7.484, 4.675, 7.147], [8.06, 9.872, 4.45], [8.864, 10.099, 7.642], [6.464, 8.146, 4.833], [14.327, 3.559, 13.639], [12.991, 1.189, 8.713], [11.585, 10.654, 13.4], [10.223, 6.616, 5.47], [5.553, 1.131, 7.326], [10.776, 5.388, 9.22], [4.516, 5.832, 0.404], [10.853, 11.768, 5.046], [8.775, 9.684, 2.193], [2.434, 0.373, 10.656], [3.031, 6.175, 2.226], [14.273, 13.831, 8.639], [4.598, 7.296, 11.625], [0.859, 11.142, 12.8], [13.399, 13.306, 0.361], [10.714, 5.482, 13.722], [2.673, 13.707, 2.412], [5.841, 13.306, 4.306], [14.244, 4.536, 1.279], [2.5, 4.228, 10.964], [14.333, 7.785, 5.453], [13.442, 12.34, 10.272], [8.608, 13.678, 6.717], [11.808, 12.6, 2.013], [12.121, 10.067, 4.121], [14.351, 9.58, 1.177], [6.417, 2.558, 0.271], [7.003, 9.595, 10.684], [4.153, 13.511, 13.194], [8.147, 7.897, 8.175], [12.752, 6.166, 8.229], [7.788, 7.604, 13.461], [1.753, 4.213, 2.258], [3.152, 2.421, 13.925], [5.693, 11.464, 11.47], [9.766, 1.166, 7.226], [12.56, 13.302, 5.646], [1.29, 7.253, 13.178], [3.17, 7.665, 6.322], [3.624, 2.109, 4.238], [13.695, 1.303, 3.006], [0.828, 12.487, 3.321], [7.964, 14.097, 13.156], [6.116, 0.568, 1.584], [1.516, 4.586, 7.474], [8.762, 6.091, 0.347], [12.3, 7.073, 14.313], [4.756, 10.572, 7.429], [10.301, 0.922, 3.717], [9.552, 7.222, 9.955]], "Si": [[3.515, 7.391, 13.65], [12.212, 14.234, 3.59], [11.908, 2.522, 3.778], [8.109, 11.197, 9.517], [2.735, 9.526, 7.607], [6.096, 13.656, 14.398], [6.879, 0.211, 5.711], [5.386, 2.603, 5.587], [2.099, 11.715, 5.057], [3.774, 14.379, 4.324], [4.62, 9.282, 5.542], [1.364, 9.343, 14.109], [1.616, 2.382, 9.915], [13.645, 11.16, 14.224], [3.905, 1.046, 12.26], [11.835, 5.344, 4.526], [7.274, 1.683, 12.899]]}}, "structure_relaxed_by_dft": {"cubic_cell_side_angstrom": 14.663, "positions_angstrom": {"Se": [[12.256, 8.985, 6.252], [0.959, 10.82, 6.674], [14.453, 6.668, 9.994], [8.469, 11.756, 1.471], [9.931, 12.325, 10.486], [12.966, 3.708, 5.646], [9.032, 4.537, 5.501], [6.592, 12.827, 9.748], [11.054, 4.285, 2.737], [6.547, 5.996, 12.279], [12.378, 8.605, 12.535], [3.622, 9.523, 0.03], [5.467, 4.9, 6.21], [2.379, 9.266, 9.719], [5.61, 1.904, 11.337], [1.701, 2.139, 7.772], [0.843, 1.674, 14.249], [0.044, 9.009, 9.873], [6.163, 11.705, 0.828], [13.348, 6.927, 3.456], [11.854, 11.13, 9.641], [8.96, 2.245, 9.306], [10.342, 1.761, 11.248], [7.414, 2.068, 4.684], [8.888, 3.097, 12.525], [2.839, 13.672, 6.199], [3.658, 4.767, 8.933], [3.637, 10.547, 3.772], [13.925, 2.739, 10.664], [7.576, 4.733, 7.317], [8.086, 9.491, 4.399], [8.997, 10.236, 7.631], [6.254, 7.975, 4.599], [14.473, 3.693, 13.805], [12.71, 1.35, 9.121], [11.621, 10.519, 13.68], [10.366, 6.575, 5.625], [5.511, 1.229, 7.512], [11.008, 5.547, 9.266], [4.618, 5.921, 0.464], [11.216, 12.371, 5.572], [8.662, 9.547, 2.107], [2.242, 0.353, 10.86], [3.124, 6.309, 2.267], [13.939, 14.104, 8.66], [4.644, 7.245, 11.718], [0.744, 11.117, 12.895], [13.56, 13.319, 0.283], [10.848, 5.426, 13.744], [3.005, 13.849, 2.388], [5.978, 13.441, 4.492], [14.401, 4.712, 1.326], [2.467, 4.211, 10.928], [14.229, 8.253, 5.222], [13.539, 12.521, 10.386], [8.545, 13.818, 7.102], [11.559, 13.277, 1.564], [11.276, 10.297, 4.553], [14.558, 9.595, 1.257], [6.275, 2.53, 0.279], [6.985, 9.531, 10.565], [4.141, 13.537, 13.271], [8.331, 8.018, 8.103], [12.982, 6.238, 8.21], [7.993, 7.615, 13.304], [1.792, 4.387, 2.355], [3.12, 2.333, 14.163], [5.726, 11.396, 11.483], [9.816, 1.167, 7.487], [13.392, 13.189, 5.014], [1.367, 7.273, 13.293], [2.936, 7.697, 6.128], [3.728, 2.154, 4.336], [13.777, 1.47, 2.69], [1.02, 12.778, 3.234], [7.929, 14.207, 13.248], [6.115, 0.542, 1.587], [1.919, 4.469, 7.42], [8.957, 6.237, 0.245], [12.55, 6.944, 14.191], [4.804, 10.433, 7.295], [10.665, 0.898, 4.24], [9.714, 7.375, 9.919]], "Si": [[3.604, 7.427, 13.75], [12.428, 14.418, 3.35], [12.142, 2.598, 3.825], [8.189, 11.19, 9.574], [2.708, 9.54, 7.492], [6.07, 13.734, 14.499], [6.893, 0.246, 5.976], [5.459, 2.661, 5.738], [2.184, 11.843, 5.001], [3.924, 14.519, 4.393], [4.514, 9.208, 5.383], [1.403, 9.372, 14.222], [1.431, 2.356, 10.045], [13.707, 11.109, 14.416], [3.793, 1.002, 12.419], [11.981, 5.439, 4.501], [7.165, 1.666, 13.0]]}}, "run_times": ["melt and quench on a learned NEP in LAMMPS, and an anneal on PET-MAD-S 1.6, 6 runs (100 atoms): 799 to 1,347 s each on 4 vCPUs (AMD EPYC).", "r²SCAN+rVV10 relaxation in VASP, 6 runs (100 atoms): 389 to 868 s each on 16 vCPUs (AMD EPYC, Intel Xeon).", "r²SCAN response to a field in VASP, 4 runs (100 atoms): 1,480 to 4,126 s each on 16 vCPUs (AMD EPYC, Intel Xeon).", "r²SCAN+rVV10 force constants in VASP, 4 runs (100 atoms): 503 to 1,401 s each on 16 vCPUs (AMD EPYC).", "r²SCAN+rVV10 elastic constants in VASP, 6 runs (100 atoms): 699 to 1,281 s each on 16 vCPUs (AMD EPYC, Intel Xeon).", "HSE06 levels in VASP, 4 runs (100 atoms): 214 to 340 s each on 16 vCPUs (AMD EPYC).", "r²SCAN optical spectrum in VASP, 4 runs (100 atoms): 372 to 684 s each on 16 vCPUs (AMD EPYC, Intel Xeon)."]}